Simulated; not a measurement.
{"step": "Ni(CH2CHCH2)(Cp)* → Ni(Cp)* + CH2CHCH2*", "covered_by": "CH2CHCH2*, 2 in the cell, or 2.1 a nm²", "abbreviations": {"Cp": "cyclopentadienyl, C5H5"}, "face": "NiAl(110)", "about": "Part of a network of reactions for the thermal atomic layer deposition of NiAl on itself. The slab was cut from the crystal at rev-vdW-DF2's lattice (a = 2.881 Å), and is 6.2 Å thick, with its lowest 50% of atoms held and Al and Ni outermost. In rev-vdW-DF2 it had the lowest surface energy of 8 endings of 5 low-index faces that aren't polar, each in its smallest cell, at chemical potentials midway between those of the film's equilibria with its two neighbouring solids. In rev-vdW-DF2's tests of this slab with Cl, CO and an adatom, a finer k-mesh than the energies' moved an energy of adsorption by up to 0.02 eV (1.2%), a wider cell (where the site was the same) by 0.01 eV (1.1%), and more held layers by 0.04 eV (2.9%), where the percentages are of those energies' mean size.", "method": "Plane-wave PAW DFT in our DFT code. rev-vdW-DF2 made the structures and vibrations, from starts that learned potentials proposed, and r²SCAN+rVV10, optB88-vdW and RPBE are single points on those structures. optB88-vdW is close kin to rev-vdW-DF2, so their agreement shows little. RPBE has no dispersion, so it binds large fragments too weakly, to the slab and to each other. A star marks what is adsorbed. Energies are electronic, with no zero-point energy unless they say so. PET-MAD ran with D3 dispersion. The slab is Al32Ni32, with its lowest 32 atoms held, in a cell of 0.94 nm² by 25 Å, with a dipole correction. Its k-mesh is 2×2 shifted for structures and 3×3 for energies, which are extrapolated from a Gaussian smearing of 0.2 eV. Each energy had a search for lower electronic states. rev-vdW-DF2's also tested for a magnet, and the other methods have spin only where it found one. In a bond or a structure the slab's atoms are marked (s) and the layer's (l), and z is from the slab's highest atom under the layer alone. Atoms count as bonded within 1.22 times the sum of their covalent radii plus 0.1 Å, and hollows of different stacking aren't told apart. Wavenumbers are with the slab held still, so by the reduced mass the stretch of a bond to one of its atoms is too low, by up to about half where that atom is much the lighter. The layer is held still too, so the stretch of a heavy atom's bond to one of its light atoms can be several times too low. The layer's copies are spectators, and whatever the equation names is added to them. Every structure has that same count, which stay whole on the slab but are arranged anew, and its energy is taken against the layer alone, as its own search arranged it, which needn't be the lowest way. What is added can squeeze the spectators into the rest of a small cell, which can cost more than on a wide face at this coverage. Only a metal atom that is added, bare or in a complex, may bond to spectators, and not if one of its ligands is their like. Any other bond to one counts as another species, and so as another step. Whether such a layer would form, or last at a process's temperature, isn't tested here. Each reactant and product is at its lowest found, in a cell of its own with the whole layer. But Ni(CH2CHCH2)(Cp)* was sought by landing the free molecule, so a lower form may lie behind a barrier. A path may pass through such a form, and the values still count from the given one.", "the_layer_alone_in_rev-vdW-DF2": {"copies_by_their_bonds": {"C to 1 Ni (×3)": 1, "C to 1 Al; C to 1 Ni (×2)": 1}}, "search": "The learned potential PET-MAD began 64 scans, tried tops in 64 further arrangements of the spectators, and refined the lowest. DFT tried 3 of its lowest paths, and a lower one may exist. Moves between sites, of the spectators too, are taken to be faster than the step.", "known_errors": ["Against 15 barriers of small molecules on Ru, Rh, Ir and NiAl, derived from measurements (three are those of functionals that match molecular beams, one of them RPBE), the mean absolute error was 0.41 eV (46% of the mean size) in rev-vdW-DF2, 0.50 (55%) in r²SCAN+rVV10, 0.35 (39%) in optB88-vdW and 0.16 (18%) in RPBE. On average rev-vdW-DF2 put the 7 from the gas 0.56 eV (77%) too low, the 5 splittings on the surface 0.29 eV (31%) too low and the 3 recombinations 0.28 eV (22%) too high. In rev-vdW-DF2, 29 differences between them of over 0.2 eV (0.87 on average) were 58% off, and 86% had the right sign. So rev-vdW-DF2 missed our pass mark (0.2 eV and 25%, with differences under 50% off and 85% right in sign). RPBE met it. Trends between faces are barely tested. No measured case had a halogen, a precursor or a large ligand, or was on Mo or a silicide.", "In all 26 whole reactions that were checked against tabulated enthalpies (of metal halides, carbonyls and RuO₄), all four methods put the way from the gaseous precursor to the film too far uphill, by a mean 1.6 to 1.9 eV a molecule (47% to 57% of the mean size). Their spread doesn't show this error, and how it's shared among the steps is unknown.", "That check is of clean faces. Among spectators only two values were checked, water's binding among O on Ru and CO's barrier to burning among O on Rh (with 0.44 of a layer, against the measured 0.5), and the mean absolute error was 0.18 eV (20% of the mean size) in rev-vdW-DF2, 0.33 (37%) in r²SCAN+rVV10, 0.18 (21%) in optB88-vdW and 0.27 (30%) in RPBE. These are too few for a pass.", "A lower arrangement may exist. A fragment that is no step's reactant has seldom had such a start.", "Of 161 random states and tops on covered faces, a search twice as long from another seed found one lower by over 0.1 eV for 29 (18%), by 1.12 eV at most, and only a higher one for 25. It found one for 1 of the 2 that had none.", "In 14 random cases with no spin in the narrower cells, VASP's r²SCAN+rVV10 gave the saddles' heights over their two ends within 0.008 eV of this program's on average (1.0% of their mean size), and 0.04 eV at worst."], "outcome": "The top is a saddle that was converged on DFT's forces, with a negative curvature along its mode. DFT relaxations from its two sides gave the structures before and after it. Those could stop at 0.05 eV/Å, so either may be a shelf and no true minimum. It's the highest point of a path of several stages, not all of which DFT followed. The reactants are still whole on both sides of this saddle, so it only changes how they're bound. A further search went on from there towards the products, and its top lies 0.47 eV lower in rev-vdW-DF2.", "top_above_the_reactants_eV": {"covered": {"rev-vdW-DF2": 1.02, "r²SCAN+rVV10": 1.0, "optB88-vdW": 0.99, "RPBE": 1.47, "range": "0.48 eV, 43% of their mean size (0.03 eV without RPBE)"}}, "top_above_the_free_molecule_eV": {"covered": {"rev-vdW-DF2": 0.3, "r²SCAN+rVV10": 0.22, "optB88-vdW": 0.09, "RPBE": 1.86, "range": "1.77 eV, 287% of their mean size (0.21 eV without RPBE)", "signs": "agree"}}, "rates": {"about": "By transition-state theory, at kT/h over the highest in free energy of the top and the two sides, with no tunnelling, diffusion or count of equivalent paths. Where two fragments meet, a constant is per site, and is to be multiplied by both coverages. The adsorbate's atoms vibrate harmonically on a rigid slab, with imaginary modes and those under 50 cm⁻¹ raised to that, which understates the entropy of what is loosely bound. They leave out the layer's own vibrations and the entropy of its arrangements. The products apart have no energy here, so no rise to them is counted.", "°C": [200, 300, 400], "forward": {"rev-vdW-DF2_zero_point_change_to_the_top_eV": -0.07, "rev-vdW-DF2_prefactor_over_the_top_at_300_°C_per_s": "7.5e+12", "log10_rate_constant_per_s": {"rev-vdW-DF2": [2.7, 4.5, 5.8], "r²SCAN+rVV10": [2.9, 4.7, 6.0], "optB88-vdW": [2.9, 4.7, 6.0], "RPBE": [-2.2, 0.5, 2.4], "range": [5.1, 4.2, 3.6], "range_without_RPBE": [0.2, 0.2, 0.2]}}, "from_the_gas": {"about": "Of an ideal gas that is trapped at every collision, and then either leaves or takes this step, on 15 sites a nm². It assumes a free way to where the path begins, which may be a ready hole in the layer, so the real chance may be orders of magnitude lower.", "collisions_per_site_and_s_at_10_Pa": [6300.0, 5700.0, 5300.0], "log10_chance_per_collision_if_the_way_in_is_free": {"rev-vdW-DF2": [-7.7, -7.0, -6.5], "r²SCAN+rVV10": [-6.8, -6.2, -5.8], "optB88-vdW": [-5.5, -5.2, -4.9], "RPBE": [-24.3, -20.7, -18.1], "range": [18.8, 15.5, 13.2], "range_without_RPBE": [2.2, 1.8, 1.6]}}}, "in_rev-vdW-DF2": {"apart": {"Ni(CH2CHCH2)(Cp)*": "it lies clear of the slab"}, "along_the_path": {"before": {"eV_against_the_top_on_the_structures_mesh": -1.0, "parting_Ni1–C2_Å": 2.0, "bonded": "it lies clear of the slab"}, "top": {"eV_against_the_top_on_the_structures_mesh": 0.0, "parting_Ni1–C2_Å": 1.99, "bonded": "Ni to 1 Al"}, "after": {"eV_against_the_top_on_the_structures_mesh": -0.54, "parting_Ni1–C2_Å": 2.05, "bonded": "Ni to 2 Al and 1 Ni"}}, "at_the_top": {"bonds_to_the_slab_Å": {"Ni1–Al(s)": [2.98]}, "own_bonds_Å": {"Ni1–C2": 1.99, "Ni1–C5": 2.17, "C2–C5": 1.43, "C5–C7": 1.38, "Ni1–C10": 2.14, "Ni1–C12": 2.07, "C10–C12": 1.43, "Ni1–C14": 2.15, "C12–C14": 1.43, "Ni1–C16": 2.36, "C14–C16": 1.43, "Ni1–C18": 2.34, "C10–C18": 1.43, "C16–C18": 1.41}, "bader_charge_e": -0.17, "bader_charges_e": {"Ni1": 0.39, "C2": -0.16, "C5": -0.1, "C7": -0.07, "C10": -0.16, "C12": -0.14, "C14": -0.1, "C16": -0.07, "C18": -0.08}, "work_function_eV": {"the_layer_alone": 4.02, "with_it": 3.7}, "moment_of_the_cell_μB": 0.63, "wavenumbers_cm-1": "107i 44 57 66 81 95 106 117 127 149 178 230 292 328 408 438 551 570 586 738 745 771 797 806 812 814 861 869 907 919 952 985 991 1000 1034 1043 1112 1176 1239 1245 1311 1326 1380 1397 1421 1433 1511 2941 2963 3052 3058 3061 3077 3120 3131 3141 3149", "to_the_nearest_spectators_Å": ["Ni1–H(l) 2.61", "Ni1–H(l) 2.76"], "structure_Å": "Ni1 0.00 0.00 2.74; C2 0.09 -1.95 3.11; H3 -0.35 -2.14 4.09; H4 -0.25 -2.62 2.31; C5 1.47 -1.56 3.04; H6 1.98 -1.75 2.08; C7 2.20 -0.96 4.04; H8 3.24 -0.66 3.88; H9 1.78 -0.79 5.03; C10 -0.30 2.10 3.02; H11 0.04 2.89 2.34; C12 -1.53 1.39 2.90; H13 -2.24 1.49 2.08; C14 -1.64 0.53 4.04; H15 -2.46 -0.15 4.25; C16 -0.53 0.80 4.90; H17 -0.33 0.29 5.84; C18 0.30 1.75 4.27; H19 1.25 2.12 4.65; Al(s) 0.53 1.12 0.04; H(l) -2.20 -1.29 2.21; H(l) 2.30 1.47 2.33"}}, "notes": ["On the clean face, the reactants are still whole on both sides of the saddle, so it only changes how they're bound.", "In RPBE the reactant lies above the free molecule at this structure, so barriers and rates from that state mean little there."], "run_times": ["a search for a fragment's layers with the learned potential PET-MAD (144 atoms): 3,710 s on 16 vCPUs (Intel Xeon).", "anneals by molecular dynamics, and relaxations with a learned potential, and not DFT (80 atoms): 106 s on one shared H100.", "relaxations with a learned potential, and not DFT (80 atoms): 2 s on one shared H100.", "rev-vdW-DF2 relaxation of a slab in our DFT code, 4 runs (80 atoms): 55 to 225 s each on 16 vCPUs (AMD EPYC).", "rev-vdW-DF2 single point on a slab in our DFT code, with a search for lower electronic states, 3 runs (80 to 99 atoms): 25 to 557 s each on 16 vCPUs (AMD EPYC, Intel Xeon).", "a search for a fragment's poses with the learned potential PET-MAD (83 atoms): 592 s on 16 vCPUs (AMD EPYC).", "a search for a step's saddles with the learned potential PET-MAD, 3 runs (83 to 99 atoms): 1,893 to 6,158 s each on 16 vCPUs (AMD EPYC, Intel Xeon).", "a search for a fragment's poses among spectators with the learned potential PET-MAD (99 atoms): 392 s on 16 vCPUs (AMD EPYC).", "rev-vdW-DF2 search for a saddle and its ends in our DFT code, with the learned potential PET-MAD choosing the steps, 2 runs (99 atoms): 482 to 2,442 s each on 16 vCPUs (AMD EPYC, Intel Xeon).", "r²SCAN+rVV10 single point on a slab in our DFT code, with a search for lower electronic states, 2 runs (80 to 99 atoms): 130 to 851 s each on 16 vCPUs (AMD EPYC, Intel Xeon).", "optB88-vdW single point on a slab in our DFT code, with a search for lower electronic states, 2 runs (80 to 99 atoms): 47 to 226 s each on 16 vCPUs (AMD EPYC).", "RPBE single point on a slab in our DFT code, with a search for lower electronic states, 2 runs (80 to 99 atoms): 35 to 202 s each on 16 vCPUs (AMD EPYC).", "rev-vdW-DF2 force constants of an adsorbate by finite differences in our DFT code, 4 runs (99 atoms): 596 to 1,668 s each on 16 vCPUs (AMD EPYC, Intel Xeon)."]}